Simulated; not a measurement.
{"formula": "ZnIn3AsTe4", "space_group": "P1", "property": "surface energy and band edges", "of": {"face": "(2 -1 0)", "terminations": ["Te, with ZnIn3AsTe3 at 0.23 Å beneath it as cut", "ZnIn3AsTe3, with Te at 0.23 Å beneath it as cut"]}, "method": {"name": "r²SCAN+rVV10 on a slab, with HSE06 for the band edges that are marked so", "program": "dft", "known_error": "In our tests on ten faces, ionisation energies were on average 0.4 eV off in HSE06 and 0.8 in r²SCAN, and up to 1.1 and 1.7 too low (MgO), and seven faces' affinities 0.3 and 0.4 eV off on average, and up to 0.9 and 1.2; the surface energy is untested."}, "notes": ["The band edges are the crystal's own, and leave out the face's states in the gap, which either side may hold.", "The cut breaks 3.7 In–Te (2.80 to 2.83 Å), 0.7 In–As (2.62 Å), 0.7 Zn–As (2.46 Å) and 0.7 Zn–Te (2.65 Å) bonds per nm², for the two new faces together.", "The slab's two sides differ, so its energy and stress are their means, and any pair of numbers is in the order of the terminations.", "The slab is bare and stoichiometric. A learned potential (PET-OMat) chose its cut and starting positions, from which r²SCAN+rVV10 relaxed it, with its middle held. A reconstruction may have been missed.", "The remaining notes are on the crystal's structure and ground state.", "Without spin–orbit coupling, a narrow gap in r²SCAN+rVV10 of a compound of Sb, Te, Hg or Tl can be too wide as well as too narrow.", "With spin–orbit coupling a gap in r²SCAN+rVV10 is usually too narrow, so it needn't be nearer the real one than the gap without."], "values": {"mean_surface_energy_J_per_m2": 0.52, "ionisation_energy_eV": [5.48, 5.4], "electron_affinity_eV": [4.36, 4.27], "ionisation_energy_hse06_eV": [5.68, 5.59], "electron_affinity_hse06_eV": [4.21, 4.12], "filled_surface_states_above_valence_top_eV": 0.24, "mean_tensile_surface_stress_averaged_over_directions_N_per_m": 0.2, "outer_atoms_move_out_from_slab_middle_A": [{"Te": -0.06}, {"Te": {"least": 0.0, "greatest": 0.26}, "In": {"least": -0.59, "greatest": -0.45}, "Zn": -0.47, "As": 0.11}]}, "structure": {"cell": {"a": 6.144, "b": 7.514, "c": 7.537, "alpha": 80.52, "beta": 65.92, "gamma": 65.89}, "sites": [["Zn", "1a", 0, 0, 0], ["In", "1a", 0.2187, 0.3897, 0.1859], ["In", "1a", 0.6089, 0.192, 0.6133], ["In", "1a", 0.7928, 0.5871, 0.8097], ["As", "1a", 0.6764, 0.2766, 0.9063], ["Te", "1a", 0.085, 0.062, 0.2972], ["Te", "1a", 0.2682, 0.5254, 0.493], ["Te", "1a", 0.4283, 0.8893, 0.685], ["Te", "1a", 0.8185, 0.7157, 0.127]], "relaxed_in": "r²SCAN+rVV10", "starting_structure": "a guess, made by putting other elements into another crystal's structure, and relaxing or resizing it with learned potentials", "slab": {"atoms": 72, "thickness_A": 17.4, "surface_cell": {"a": 7.54, "b": 17.91, "gamma": 81.8}}}, "ground_state": {"method": "r²SCAN+rVV10", "program": "dft", "energy_above_hull_meV_per_atom": 1, "magnetic_order": "none"}, "notes_on_the_results": {"notes": ["The values leave out spin–orbit coupling, which takes the crystal's gap from 1.12 to 0.89 eV, and can move both band edges."]}, "run_times": {"this_property": ["The learned potential PET-OMat, first guess at the structure, which DFT may not use (9 atoms): 15 s on 4 vCPUs (AMD EPYC).", "The learned potential PET-OMat, screening and relaxations of candidate slabs, 6 runs (at most 128 atoms): from 43 s (1 face) to 4.3 min (18 faces) on 16 vCPUs, summing to 13 min.", "r²SCAN+rVV10 single point, 34 runs: from 17 s (18 atoms, 32 k-points) to 6.3 min (72 atoms, 32 k-points, cell with vacuum) on 16 vCPUs, summing to 55 min.", "r²SCAN+rVV10 single point, 6 runs (9 atoms): from 17 s (42 k-points) to 30 s (72 k-points) on 4 vCPUs (AMD EPYC), summing to 2.1 min.", "r²SCAN+rVV10 relaxation in a fixed cell, 4 runs (3 k-points, cell with vacuum): from 51 s (45 atoms, 6 steps) to 3.5 min (72 atoms, 5 steps) on 16 vCPUs (AMD EPYC), summing to 6.9 min.", "r²SCAN+rVV10 single point with band energies, 3 runs: from 10 s (9 atoms, 80 k-points, bands at 1 k-point) to 4.4 min (72 atoms, 6 k-points, bands at 17 k-points, cell with vacuum) on 16 vCPUs (AMD EPYC), summing to 6.7 min.", "r²SCAN+rVV10 single point with band energies (9 atoms, 36 k-points, bands at 1 k-point): 21 s on 4 vCPUs (AMD EPYC).", "HSE06 single point with band energies (9 atoms, 80 k-points, bands at 3 k-points): 30 s on 32 vCPUs (AMD EPYC).", "HSE06 single point, 2 runs (45 atoms, 2 k-points, cell with vacuum): 92 s to 3.0 min each on 16 vCPUs (AMD EPYC).", "Together these used 23 vCPU-hours.", "These runs were for 11 cuts of its faces together."]}}